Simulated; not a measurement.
{"formula": "ScTiIrGa", "space_group": "P4mm", "property": "Bader charges", "method": {"name": "r²SCAN, with Bader's analysis of the density", "program": "our DFT code", "known_error": "In our tests on over 100 crystals, our DFT code's and VASP's mean charges of an element differed by 0.01 e in the median, and by about 0.3 e at most, in perchlorates, where our DFT code's match a calculation with all the electrons."}, "notes": ["A Bader charge is not an oxidation state: in a salt it's usually smaller, and in an alloy it also counts how the atoms share the space.", "Our own script averages the atoms' charges, and gives any maximum of the density on a bond between two like atoms of a non-metal or metalloid to those atoms.", "Electrons between the atoms, as in an electride, count as an atom's unless the density has a maximum there.", "The values leave out spin–orbit coupling."], "structure": {"cell": {"a": 3.196, "c": 6.495}, "sites": [["Sc", "1a", 0, 0, 0], ["Ti", "1a", 0, 0, 0.4822], ["Ir", "1b", 0.5, 0.5, 0.2769], ["Ga", "1b", 0.5, 0.5, 0.7171]], "relaxed_in": "r²SCAN", "starting_structure": "a calculated one from the Alexandria database"}, "values": {"mean_charges_e": {"Sc": 1.52, "Ti": 1.39, "Ir": -1.87, "Ga": -1.05}, "mean_basin_volumes_Å3": {"Sc": 11.1, "Ti": 9.9, "Ir": 24.3, "Ga": 21.1}}, "ground_state": {"method": "r²SCAN", "program": "our DFT code", "energy_above_hull_meV_per_atom": 80, "magnetic_order": "none"}, "run_times": {"this_property": ["Our DFT code, r²SCAN single point with Bader charges (4 atoms, 3,150 k-points): 25 s on 4 vCPUs (AMD EPYC)."]}}